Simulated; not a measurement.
{"formula": "Au3SnBi3", "space_group": "R-3", "property": "electric field gradients and quadrupole couplings", "method": {"name": "r²SCAN+rVV10", "program": "dft", "known_error": "These runs use's own PAW data, which differ from the ground state's."}, "notes": ["Spin–orbit coupling is left out, which can move the gradients at and beside Au, Sn and Bi. In our tests it moved some heavy elements' by next to nothing, and Bi's in Bi₂Se₃ by over half."], "caution": "Some of these results are doubtful; see the notes after them.", "values": {"sites": {"Au": {"Vzz_1e21_V_per_m2": 13.9, "asymmetry": 0.94, "isotope": "197Au", "quadrupole_coupling_size_MHz": 184, "highest_NQR_line_MHz": 105}, "Sn": {"Vzz_1e21_V_per_m2": 4.4, "asymmetry": 0.0}, "Bi": {"Vzz_1e21_V_per_m2": -18.0, "asymmetry": 0.91, "Vzz_axis": "at 25° to its shortest bond (to Au)", "isotope": "209Bi", "quadrupole_coupling_size_MHz": 184, "highest_NQR_line_MHz": 28.4}}}, "structure": {"cell": {"a": 8.669, "c": 16.829}, "sites": [["Au", "18f", 0.0171, 0.4305, 0.073], ["Sn", "6c", 0, 0, 0.3125], ["Bi", "18f", 0.0432, 0.7784, 0.0973]], "relaxed_in": "r²SCAN+rVV10", "starting_structure": "a calculated one from the Alexandria database"}, "ground_state": {"method": "r²SCAN+rVV10", "program": "dft", "energy_above_hull_meV_per_atom": 94, "magnetic_order": "none"}, "notes_on_the_results": {"notes": ["The gradients are for atoms at rest. Vzz is the tensor's principal value of largest size. A coupling is the size of eQVzz/h, for the isotope's tabulated quadrupole moment Q (Stone, IAEA, INDC(NDS)-0833, 2021, and for Bi arXiv:2503.19488).", "By Löwdin's projections in the DFT code, Bi's p orbital along the axis of Vzz holds 1.10 electrons, and the two across it 1.04 each on average. These counts move charge from anions to cations, so they compare only between sites with like neighbours, and to about 0.03 electron. In our tests an imbalance of under 0.2 electron followed the gradient poorly.", "The gradient at Au is less sure than the known error says. Those of linear gold(I) were 11 to 38% too small, and those of square-planar gold(III) up to 1.9 mm/s off, most of all where the measured one is near zero.", "At Au and Sn, a coarser mesh of k-points may change the gradient by up to a quarter, or by 0.04 × 10²¹ V/m² where it is small.", "Where the asymmetry is near 1, Vzz's sign and axis say little."]}, "run_times": {"this_property": ["r²SCAN+rVV10 single point with electric field gradients (14 atoms, 640 k-points): 55 s on 16 vCPUs (Intel Xeon).", "r²SCAN+rVV10 single point with electric field gradients on a coarser k-mesh as a check (14 atoms, 324 k-points): 88 s on 4 vCPUs (Intel Xeon).", "r²SCAN+rVV10 single point (14 atoms, 324 k-points): 57 s on 16 vCPUs (Intel Xeon).", "Together these used 36 vCPU-minutes."]}}